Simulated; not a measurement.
{"formula": "Na2SnH2F8", "space_group": "C2/m", "property": "electric field gradients and quadrupole couplings", "method": {"name": "r²SCAN", "program": "dft", "known_error": "In our tests on 74 crystals, 83 quadrupole couplings of various elements lay typically 10% from the measured ones, and within 25% four times in five, though small ones can be far off."}, "notes": ["The gradients are for atoms at rest. Vzz is the tensor's principal value of largest size. A coupling is the size of eQVzz/h, for the isotope's tabulated quadrupole moment Q (Stone, IAEA, INDC(NDS)-0833, 2021). A site's number counts its element's sites in the structure's order.", "Spin–orbit coupling is left out, which can move the gradients at and beside Sn. In our tests it moved some heavy elements' by next to nothing, and Bi's in Bi₂Se₃ by over half.", "Our tests had no ²H.", "The remaining notes are on the crystal's structure and ground state.", "The gap of a halide in r²SCAN is typically 25 to 35% too narrow, by our tests."], "values": {"sites": {"Na": {"Vzz_1e21_V_per_m2": -0.48, "asymmetry": 0.11, "Vzz_axis": "along a", "isotope": "23Na", "quadrupole_coupling_size_MHz": 1.21, "highest_NQR_line_MHz": 0.604}, "Sn": {"Vzz_1e21_V_per_m2": 7.02, "asymmetry": 0.09}, "H": {"Vzz_1e21_V_per_m2": 3.12, "asymmetry": 0.0, "isotope": "2H", "quadrupole_coupling_size_MHz": 0.216, "highest_NQR_line_MHz": 0.162}, "F1": {"Vzz_1e21_V_per_m2": 11.3, "asymmetry": 0.06}, "F2": {"Vzz_1e21_V_per_m2": 20.2, "asymmetry": 0.06}, "F3": {"Vzz_1e21_V_per_m2": 11.5, "asymmetry": 0.17}}}, "structure": {"cell": {"a": 7.354, "b": 8.196, "c": 5.535, "beta": 114.39}, "sites": [["Na", "4g", 0, 0.2701, 0], ["Sn", "2c", 0, 0, 0.5], ["H", "4i", 0.3555, 0, 0.2736], ["F", "4i", 0.1513, 0, 0.2718], ["F", "4i", 0.4725, 0, 0.2369], ["F", "8j", 0.1664, 0.1704, 0.7393]], "relaxed_in": "r²SCAN", "starting_structure": "a guess, made by putting other elements into another crystal's structure, and relaxing or resizing it with learned potentials"}, "ground_state": {"method": "r²SCAN", "program": "dft", "energy_above_hull_meV_per_atom": 0, "magnetic_order": "none"}, "run_times": {"this_property": ["r²SCAN single point with electric field gradients (13 atoms, 294 k-points): 21 s on 4 vCPUs (Intel Xeon)."]}}